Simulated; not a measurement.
{"formula": "HfNi15Zn4", "space_group": "P4/mmm", "property": "electric field gradients and quadrupole couplings", "method": {"name": "r²SCAN", "program": "our DFT code", "known_error": "In our tests on 74 crystals, none a known magnet or with a U, 83 quadrupole couplings lay typically 10% from the measured ones, but small ones can be far off, and in four salts with nearly degenerate d orbitals Fe's Mössbauer splittings were mostly 1.6 to 3 times too large."}, "notes": ["The gradients are for atoms at rest. Vzz is the tensor's principal value of largest size. A coupling is the size of eQVzz/h, for the isotope's tabulated quadrupole moment Q (Stone, IAEA, INDC(NDS)-0833, 2021). A site's number counts its element's sites in the structure's order.", "Spin–orbit coupling is left out, which can move the gradients at and beside Hf. In our tests it moved some heavy elements' by next to nothing, and Bi's in Bi₂Se₃ by over half.", "The gradients are those of the magnetic state, whose order, uneven filling of the orbitals or slight distortion can give a site a gradient or an asymmetry that the structure's symmetry forbids. Where it makes a site's atoms differ, the largest is given. An NQR line leaves out the hyperfine field of that order, which would split it.", "The remaining notes are on the crystal's structure and ground state.", "r²SCAN can give a metal moments that are too large, or that the real one lacks, and can choose the wrong order."], "caution": "Some of these results are doubtful; see the notes after them.", "structure": {"cell": {"a": 3.59, "c": 17.603}, "sites": [["Hf", "1a", 0, 0, 0], ["Ni", "1c", 0.5, 0.5, 0], ["Ni", "2e", 0, 0.5, 0.5], ["Ni", "2h", 0.5, 0.5, 0.2056], ["Ni", "2h", 0.5, 0.5, 0.4022], ["Ni", "4i", 0, 0.5, 0.1081], ["Ni", "4i", 0, 0.5, 0.3039], ["Zn", "2g", 0, 0, 0.2066], ["Zn", "2g", 0, 0, 0.4019]], "relaxed_in": "r²SCAN", "starting_structure": "a calculated one from the Alexandria database"}, "values": {"sites": {"Hf": {"Vzz_1e21_V_per_m2": null}, "Ni1": {"Vzz_1e21_V_per_m2": -5.01, "asymmetry": 0.0, "isotope": "61Ni", "quadrupole_coupling_size_MHz": 19.6, "highest_NQR_line_MHz": 9.81}, "Ni2": {"Vzz_1e21_V_per_m2": 0.62, "asymmetry": 0.92, "isotope": "61Ni", "quadrupole_coupling_size_MHz": 2.44, "highest_NQR_line_MHz": 1.38}, "Ni3": {"Vzz_1e21_V_per_m2": 0.82, "asymmetry": 0.0, "isotope": "61Ni", "quadrupole_coupling_size_MHz": 3.2, "highest_NQR_line_MHz": 1.6}, "Ni4": {"Vzz_1e21_V_per_m2": -0.36, "asymmetry": 0.0, "isotope": "61Ni", "quadrupole_coupling_size_MHz": 1.41, "highest_NQR_line_MHz": 0.704}, "Ni5": {"Vzz_1e21_V_per_m2": -0.89, "asymmetry": 0.27, "isotope": "61Ni", "quadrupole_coupling_size_MHz": 3.49, "highest_NQR_line_MHz": 1.77}, "Ni6": {"Vzz_1e21_V_per_m2": -0.6, "asymmetry": 0.63, "isotope": "61Ni", "quadrupole_coupling_size_MHz": 2.35, "highest_NQR_line_MHz": 1.25}, "Zn1": {"Vzz_1e21_V_per_m2": 0.08, "asymmetry": 0.0, "Vzz_axis": "along c", "isotope": "67Zn", "quadrupole_coupling_size_MHz": 0.236, "highest_NQR_line_MHz": 0.071}, "Zn2": {"Vzz_1e21_V_per_m2": 0.2, "asymmetry": 0.0, "Vzz_axis": "along c", "isotope": "67Zn", "quadrupole_coupling_size_MHz": 0.604, "highest_NQR_line_MHz": 0.181}}}, "ground_state": {"method": "r²SCAN", "program": "our DFT code", "energy_above_hull_meV_per_atom": 23, "magnetic_order": "ferromagnetic", "kind_of_order_is_decided_in_this_method": false}, "notes_on_the_results": {"notes": ["In 10²¹ V/m², Vzz comes out as +0.28 (asymmetry 0.00) at Hf. That isn't given as a value, since it changes much with the k-points.", "At Zn1, a coarser mesh of k-points changes the gradient by 26%.", "At Zn2, a coarser mesh of k-points changes the gradient by 5%.", "The gradient at Ni1, Ni2, Ni3, Ni4, Ni5 and Ni6 is less sure than the known error says. In our repeats of gradients over 0.3 × 10²¹ V/m² that passed our other checks, our DFT code's and VASP's sizes differed by over a quarter at 17 of 48 sites of Ni and 12 of 44 of Ir, against 4% of all others.", "At Ni1, Ni2, Ni3, Ni4, Ni5 and Ni6, a coarser mesh of k-points may change the gradient by up to a quarter, or by 0.04 × 10²¹ V/m² where it is small.", "Where the asymmetry is near 1, Vzz's sign and axis say little.", "The remaining notes are on the crystal's structure and ground state.", "The magnetic order is undecided, since the lowest states are too close to rank with confidence."]}, "run_times": {"this_property": ["Our DFT code, r²SCAN single point with electric field gradients, 2 runs (20 atoms, spin-polarised): 88 s (392 k-points) and 90 s (900 k-points) on 16 vCPUs."]}}